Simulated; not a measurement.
{"material": "amorphous Ta₅₀Cu₅₀", "nominal_atomic_percent": {"Cu": 50, "Ta": 50}, "how_its_cells_were_made": "The learned potential PET-MAD-S 1.6 cooled 6 melts of about 100 atoms (starting temperature 2200 to 2400 K) at 17 to 19 K/ps, with its pressure corrected to DFT's, to 45% of their starting temperature, and then to 300 K in a few ps. VASP, in r²SCAN at one k-point, without spin, then relaxed each glass's atoms and volume at 0 K. So fast a quench leaves more disorder than a real glass has, and the composition may really crystallise or unmix.", "cell": "Number 4 of 6. One cell's values scatter about the glass's.", "atoms_in_the_cell": {"Cu": 50, "Ta": 50}, "structure": {"method": "A learned potential's quench, relaxed in r²SCAN by VASP.", "cubic_cell_side_angstrom": 11.461, "positions_angstrom": {"Cu": [[9.1, 11.28, 1.7], [7.53, 10.77, 7.83], [0.06, 0.48, 0.85], [7.44, 10.28, 5.41], [9.42, 10.21, 4.04], [1.61, 8.64, 4.41], [0.5, 4.48, 8.16], [5.86, 7.66, 1.89], [0.19, 11.26, 7.49], [8.61, 7.11, 8.41], [5.77, 9.59, 9.22], [7.32, 2.97, 3.57], [2.52, 10.84, 5.62], [9.36, 7.07, 10.77], [9.34, 2.35, 2.36], [0.15, 2.85, 0.37], [10.9, 0.76, 3.29], [3.7, 2.98, 0.26], [0.73, 10.68, 10.01], [4.26, 0.03, 10.22], [1.52, 2.18, 7.88], [9.45, 0.28, 6.38], [6.56, 8.36, 7.22], [7.04, 1.28, 1.63], [5.07, 10.8, 5.21], [8.25, 9.16, 9.55], [10.61, 8.09, 4.47], [10.11, 10.33, 11.14], [1.8, 7.85, 2.08], [5.8, 1.02, 3.72], [6.61, 5.9, 8.13], [10.64, 2.18, 7.48], [4.71, 3.0, 2.49], [2.4, 0.07, 8.46], [11.38, 1.45, 9.75], [10.55, 5.98, 9.17], [7.44, 4.15, 5.67], [0.07, 5.36, 11.19], [5.78, 0.8, 8.58], [4.29, 10.33, 7.56], [8.21, 0.71, 3.89], [1.65, 10.99, 3.25], [9.69, 11.22, 8.97], [2.14, 1.16, 10.89], [3.49, 1.11, 4.05], [3.81, 2.27, 9.25], [10.28, 3.59, 9.75], [7.43, 3.59, 1.26], [9.74, 4.28, 0.86], [0.05, 10.46, 5.16]], "Ta": [[8.12, 6.67, 5.87], [9.62, 2.55, 5.12], [7.21, 11.25, 10.83], [4.48, 4.96, 9.88], [8.37, 7.87, 3.3], [3.92, 1.4, 6.72], [3.84, 8.53, 5.76], [2.87, 9.21, 9.68], [5.16, 9.56, 0.28], [2.28, 6.33, 6.21], [10.56, 6.7, 1.81], [0.11, 3.57, 2.95], [2.15, 5.06, 1.34], [4.43, 0.51, 1.37], [5.22, 5.11, 1.05], [7.75, 4.56, 10.12], [8.21, 1.95, 8.74], [8.3, 8.84, 0.76], [0.53, 8.13, 11.34], [3.91, 9.52, 2.94], [3.76, 6.61, 3.39], [9.19, 4.45, 7.43], [10.84, 8.67, 8.96], [4.22, 7.32, 8.26], [2.04, 1.88, 2.06], [2.26, 10.23, 0.72], [5.94, 3.4, 7.92], [6.07, 8.23, 4.53], [1.69, 6.56, 9.19], [3.17, 4.06, 7.26], [1.87, 3.74, 10.13], [5.15, 3.2, 5.11], [9.44, 9.15, 6.71], [11.14, 9.54, 2.17], [6.7, 10.27, 2.6], [5.11, 5.92, 5.98], [0.27, 4.17, 5.77], [6.39, 7.25, 10.48], [6.46, 5.49, 3.54], [6.07, 2.41, 10.78], [1.1, 1.61, 5.15], [9.47, 5.11, 3.94], [0.86, 6.17, 3.81], [9.05, 1.78, 11.29], [1.5, 8.91, 7.21], [2.7, 3.98, 4.26], [3.51, 7.28, 0.16], [10.95, 6.79, 6.67], [6.97, 1.4, 6.19], [7.88, 6.07, 1.17]]}}, "density": {"method": "The volume that VASP's r²SCAN gave after the learned potential's quench.", "known_error": "Against 31 measured amorphous metals it was 3% high on average, and its root-mean-square error in a change was 9%.", "g_per_cm3": 13.5}, "resistivity": {"method": "Calculated by the Kubo–Greenwood formula, in r²SCAN without spin, by our plane-wave PAW DFT code, at 500 eV on a shifted 3×3×3 mesh. The formula's delta function is broadened to a half-width of 0.1 eV at 1/e of its height. The conductivity is averaged over the axes. The structure is VASP's relaxed one, with no thermal motion, so the temperature enters only by the Fermi function. Spin–orbit coupling, localisation beyond the cell, and a real sample's impurities, voids and surfaces are left out.", "known_error": "It narrowly missed our bar on 93 measured amorphous metals with under 40% of Mn, Fe and Co. It was about 10% low on average, and the root-mean-square error of the logarithm was 26% (32% among films), against 53% for one constant. By a split made afterwards, the 71 that are based on transition metals give 21% against 28%, with 83% of clearly different pairs in the right order, where our bar is 85%. All ten that measure over 300 µΩ cm came out at 0.4 to 0.7 of that. Only one of the 93 held nitrogen, and none was a boride or phosphide of an early transition metal.", "cautions": ["Some of these results are doubtful; see the notes after them."], "at_300_k_microohm_cm": 145.0, "at_other_broadenings_microohm_cm": {"0.05 eV": 152.0, "0.2 eV": 139.0, "0.4 eV": 140.0}, "notes_on_the_results": {"cautions": ["In this cell, Bragg reflections are stronger than in most of our glasses, and such partial order can lower the resistivity.", "Among the checked alloys that were calculated at 100 to 200 µΩ cm, one constant did as well as this method (22%), so a small difference from another such alloy may not be real."]}}, "density_of_states": {"method": "Our sums over the same levels, in r²SCAN without spin, by our plane-wave PAW DFT code, each broadened by exp(−x²/s²) with s = 0.15 eV, and counting both spins.", "known_error": "It wasn't checked against measurements. A measured Sommerfeld coefficient is larger than the bare one, by the electrons' coupling to vibrations and spins.", "at_the_fermi_level_per_ev_and_atom": 0.68}, "run_times": ["r²SCAN ground state and Kubo–Greenwood sums in our DFT code (100 atoms): 378 s on 16 vCPUs (AMD EPYC)."]}